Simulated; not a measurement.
{"material": "monolayer α-In₂Se₃ (tetrahedral In down) on TaSe₂", "family": "contacts to monolayer semiconductors", "design": {"channel": "tetra-down-In2Se3", "contact": "TaSe2", "face": null}, "system": "monolayer α-In₂Se₃ (tetrahedral In down) on TaSe₂", "channel": "α-In₂Se₃ (tetrahedral In down)", "contact": "TaSe₂", "contact_structure": "2H", "contact_face": "(0001)", "method": "One unstrained sheet on a slab of the contact, relaxed in r²SCAN+rVV10 by our DFT code, with 0.1 eV of Gaussian smearing, from a structure that the learned potential PET-MAD had chosen and relaxed. The free sheet's HSE06 band edges, with spin–orbit shifts from r²SCAN in VASP, are placed by the electrostatic potential at the sheet's innermost atoms. The values are the cells' weighted mean.", "check_against_measurements": {"summary": "Against published spectra of 18 monolayers on clean conductors (such as those of Bruix et al.), hole barriers were 0.20 eV off (root mean square, and 0.64 at worst), and the change from one channel to another 0.13 eV off, while three monolayer transistors' electron barriers (Xing et al. and Liu et al.) were 0.16 to 0.63 eV under the calculated ones. The change from one contact to another is much less sure: in those spectra it was 0.23 eV off, no better than predicting no change (0.20), and in devices, mostly of thicker flakes that were calculated as one sheet, it was 0.34 eV off against 0.42, a gain that rests on one laboratory's series, with only 5 of 14 large calculated changes measured at half their size or more. One more measured contact gave no result, as its relaxation didn't settle. A later comparison, with one spectrum each of MoSSe, WSSe, PtTe₂, phosphorene, arsenene and PbI₂ (such as that of Sakano et al.), was worse: their hole barriers were 0.38 eV off (0.73 for phosphorene), and a change of channel 0.41 eV, against 0.73 for predicting none. Beyond those, only the dichalcogenides of Mo and W, PtSe₂, InSe and GaSe were compared. The other properties, the metallic compounds and most of the other contacts weren't.", "properties": {"electron barrier": {"bar": "missed, with an error of 0.23 eV in a change of contact in spectra, against 0.20 for predicting no change, though it met the bar in devices and, over all the spectra, for a change of channel", "least_change_taken_as_resolved": "0.45 eV"}, "hole barrier": {"bar": "missed, with an error of 0.23 eV in a change of contact in spectra, against 0.20 for predicting no change, though it met the bar in devices and, over all the spectra, for a change of channel", "least_change_taken_as_resolved": "0.45 eV"}}, "failed": {"a barrier's change between two contacts, against spectra": "an error in a change of 0.23 eV, against a bar of 0.40 and 0.20 for predicting no change, though it beat that against devices"}}, "limits": "This is an ideal, clean and static contact to an undoped sheet, unlike a metal that is evaporated straight onto one. The free sheet's edges are moved rigidly, which leaves out the contact's screening of the gap and the mixing of their states. Barriers read from transistors can be far lower. Only pure Fe, Co and Ni have spin, and no charge density wave is looked for, though a contact's free top layer can relax into one. The sheet can shift one thin slab's work function by up to about 0.3 eV.", "notes": ["its edges are moved with the potential at its middle, so once carriers enter a band that lies on one side, the barriers can be off by about 0.3 eV"], "definitions": "The electron barrier is the sheet's conduction edge less the Fermi level, and the hole barrier the Fermi level less its valence edge. The spacing is between the two facing planes of atoms. The work of separation parts the two without letting either relax.", "free_sheet": {"structure": "α", "lattice_A": [4.028, 4.028], "ionisation_energy_eV": 5.498, "electron_affinity_eV": 3.96}, "values": {"electron_barrier_eV": 1.294, "hole_barrier_eV": 0.244, "work_function_of_slab_underside_eV": 5.612, "vacuum_level_change_on_adding_sheet_eV": 1.011, "rigid_work_of_separation_J_per_m2": 0.245, "spacing_between_outer_planes_A": 3.43}, "cells": [{"contact_thickness": "2 layers", "contact_strains": [0.0106, 0.0106], "area_A2": 42.15, "weight": 0.732, "values": {"electron_barrier_eV": 1.304, "hole_barrier_eV": 0.234, "work_function_of_slab_underside_eV": 5.644, "vacuum_level_change_on_adding_sheet_eV": 0.988, "rigid_work_of_separation_J_per_m2": 0.24, "spacing_between_outer_planes_A": 3.44}, "largest_force_eV_per_A": 0.04, "structure_from_learned_potential": {"cell_A": [[0.0, 6.976, 0.0], [-6.042, -3.488, 0.0], [0.0, 0.0, 33.962]], "symbols": ["Se", "In", "Se", "In", "Se", "Se", "In", "Se", "In", "Se", "Se", "In", "Se", "In", "Se", "Se", "Se", "Se", "Se", "Ta", "Ta", "Ta", "Ta", "Se", "Se", "Se", "Se", "Se", "Se", "Se", "Se", "Ta", "Ta", "Ta", "Ta", "Se", "Se", "Se", "Se"], "positions_A": [[-9.703, 0.565, 20.22], [-9.695, 2.893, 21.45], [-9.681, 2.898, 23.965], [-7.667, 1.73, 25.653], [-9.678, 0.567, 26.962], [-5.662, 0.585, 20.236], [-5.67, 2.903, 21.465], [-5.656, 2.903, 23.979], [-3.638, 1.731, 25.649], [-5.651, 0.568, 26.962], [-7.679, 4.056, 20.221], [-7.685, 6.384, 21.445], [-7.667, 6.388, 23.961], [-5.652, 5.22, 25.656], [-7.668, 4.057, 26.962], [0.023, 3.483, 16.769], [-2.998, 1.757, 16.83], [0.037, 0.003, 16.826], [-2.988, -1.732, 16.819], [-1.004, 1.71, 15.163], [-3.963, 0.011, 15.163], [-0.993, 5.27, 15.162], [-3.999, 3.494, 15.175], [0.027, 3.491, 13.54], [-2.999, 1.76, 13.513], [0.037, 0.007, 13.514], [-2.996, -1.741, 13.516], [-5.035, -1.744, 10.292], [-2.014, 0.0, 10.292], [-5.035, 1.744, 10.292], [-2.014, 3.488, 10.292], [-1.007, 1.744, 8.654], [-4.028, 0.0, 8.654], [-1.007, 5.232, 8.654], [-4.028, 3.488, 8.654], [-5.035, -1.744, 7.0], [-2.014, 0.0, 7.0], [-5.035, 1.744, 7.0], [-2.014, 3.488, 7.0]]}, "structure_after_dft": {"cell_A": [[0.0, 6.976, 0.0], [-6.042, -3.488, 0.0], [0.0, 0.0, 33.962]], "symbols": ["Se", "In", "Se", "In", "Se", "Se", "In", "Se", "In", "Se", "Se", "In", "Se", "In", "Se", "Se", "Se", "Se", "Se", "Ta", "Ta", "Ta", "Ta", "Se", "Se", "Se", "Se", "Se", "Se", "Se", "Se", "Ta", "Ta", "Ta", "Ta", "Se", "Se", "Se", "Se"], "positions_A": [[-9.702, 0.56, 20.198], [-9.69, 2.892, 21.432], [-9.687, 2.894, 23.944], [-7.676, 1.735, 25.627], [-9.688, 0.57, 26.942], [-5.662, 0.577, 20.209], [-5.67, 2.896, 21.446], [-5.664, 2.899, 23.956], [-3.645, 1.734, 25.624], [-5.66, 0.571, 26.939], [-7.677, 4.051, 20.188], [-7.681, 6.377, 21.428], [-7.676, 6.382, 23.941], [-5.661, 5.221, 25.627], [-7.676, 4.06, 26.944], [0.005, 3.481, 16.679], [-3.024, 1.765, 16.786], [0.036, -0.002, 16.785], [-3.015, -1.752, 16.782], [-1.046, 1.658, 15.106], [-3.922, 0.0, 15.105], [-1.045, 5.316, 15.104], [-4.014, 3.496, 15.11], [0.01, 3.488, 13.522], [-3.022, 1.766, 13.446], [0.035, 0.001, 13.445], [-3.02, -1.759, 13.441], [-5.035, -1.744, 10.378], [-2.014, 0.0, 10.378], [-5.035, 1.744, 10.378], [-2.014, 3.488, 10.378], [-1.007, 1.744, 8.735], [-4.028, 0.0, 8.735], [-1.007, 5.232, 8.735], [-4.028, 3.488, 8.735], [-5.035, -1.744, 7.08], [-2.014, 0.0, 7.08], [-5.035, 1.744, 7.08], [-2.014, 3.488, 7.08]]}}, {"contact_thickness": "2 layers", "contact_strains": [-0.029, -0.029], "area_A2": 126.45, "weight": 0.268, "values": {"electron_barrier_eV": 1.265, "hole_barrier_eV": 0.272, "work_function_of_slab_underside_eV": 5.524, "vacuum_level_change_on_adding_sheet_eV": 1.071, "rigid_work_of_separation_J_per_m2": 0.259, "spacing_between_outer_planes_A": 3.402}, "largest_force_eV_per_A": 0.035, "structure_from_learned_potential": {"cell_A": [[12.083, 0.0, 0.0], [-6.042, 10.465, 0.0], [0.0, 0.0, 34.123]], "symbols": ["Se", "In", "Se", "In", "Se", "Se", "In", "Se", "In", "Se", "Se", "In", "Se", "In", "Se", "Se", "In", "Se", "In", "Se", "Se", "In", "Se", "In", "Se", "Se", "In", "Se", "In", "Se", "Se", "In", "Se", "In", "Se", "Se", "In", "Se", "In", "Se", "Se", "In", "Se", "In", "Se", "Se", "Se", "Se", "Se", "Se", "Se", "Se", "Se", "Se", "Se", "Se", "Se", "Se", "Ta", "Ta", "Ta", "Ta", "Ta", "Ta", "Ta", "Ta", "Ta", "Ta", "Ta", "Ta", "Ta", "Se", "Se", "Se", "Se", "Se", "Se", "Se", "Se", "Se", "Se", "Se", "Se", "Se", "Se", "Se", "Se", "Se", "Se", "Se", "Se", "Se", "Se", "Se", "Se", "Se", "Se", "Ta", "Ta", "Ta", "Ta", "Ta", "Ta", "Ta", "Ta", "Ta", "Ta", "Ta", "Ta", "Ta", "Se", "Se", "Se", "Se", "Se", "Se", "Se", "Se", "Se", "Se", "Se", "Se", "Se"], "positions_A": [[-0.412, 1.317, 20.372], [-0.421, 3.637, 21.604], [-0.406, 3.634, 24.118], [1.612, 2.459, 25.806], [-0.404, 1.301, 27.113], [-2.446, 4.781, 20.374], [-2.451, 7.106, 21.607], [-2.426, 7.115, 24.121], [-0.405, 5.948, 25.807], [-2.419, 4.784, 27.114], [-4.462, 8.29, 20.393], [-4.44, 10.621, 21.604], [-4.433, 10.611, 24.119], [-2.418, 9.438, 25.8], [-4.431, 8.28, 27.116], [3.634, 1.316, 20.394], [3.615, 3.637, 21.617], [3.623, 3.636, 24.131], [5.639, 2.461, 25.808], [3.627, 1.296, 27.114], [1.602, 4.789, 20.378], [1.602, 7.107, 21.617], [1.613, 7.115, 24.131], [3.623, 5.949, 25.824], [1.606, 4.782, 27.12], [-0.419, 8.252, 20.396], [-0.403, 10.589, 21.604], [-0.401, 10.603, 24.119], [1.606, 9.435, 25.808], [-0.408, 8.273, 27.115], [7.659, 1.286, 20.378], [7.634, 3.612, 21.608], [7.646, 3.626, 24.122], [9.665, 2.461, 25.8], [7.654, 1.297, 27.113], [5.63, 4.792, 20.382], [5.62, 7.112, 21.62], [5.633, 7.115, 24.133], [7.651, 5.953, 25.811], [5.642, 4.785, 27.123], [3.614, 8.27, 20.381], [3.628, 10.597, 21.607], [3.628, 10.603, 24.121], [5.636, 9.438, 25.809], [3.622, 8.278, 27.122], [-0.001, -0.016, 16.949], [3.238, 0.784, 16.913], [0.919, 3.206, 16.963], [-1.396, 5.648, 16.95], [-3.71, 8.049, 16.919], [6.476, 1.605, 16.943], [4.164, 4.011, 16.961], [1.844, 6.449, 16.96], [-0.483, 8.867, 16.911], [9.748, 2.412, 16.971], [7.432, 4.83, 16.964], [5.111, 7.242, 16.965], [2.768, 9.664, 16.959], [1.37, 1.34, 15.243], [4.629, 2.151, 15.24], [2.305, 4.561, 15.269], [-0.005, 6.971, 15.242], [-2.337, 9.385, 15.208], [7.889, 2.948, 15.267], [5.563, 5.358, 15.271], [3.246, 7.781, 15.268], [0.926, 10.202, 15.237], [-0.943, 3.752, 15.269], [-3.262, 6.156, 15.246], [6.491, 8.575, 15.247], [10.212, 0.535, 15.267], [-0.02, -0.005, 13.559], [3.233, 0.814, 13.54], [0.912, 3.228, 13.566], [-1.403, 5.624, 13.558], [-3.739, 8.033, 13.542], [6.497, 1.619, 13.555], [4.164, 4.036, 13.564], [1.859, 6.438, 13.564], [-0.464, 8.851, 13.538], [9.748, 2.414, 13.575], [7.416, 4.82, 13.567], [5.096, 7.232, 13.566], [2.789, 9.656, 13.562], [-0.465, 1.878, 10.392], [2.788, 2.683, 10.392], [0.465, 5.098, 10.392], [-1.859, 7.513, 10.392], [-4.183, 9.928, 10.392], [6.042, 3.488, 10.392], [3.718, 5.903, 10.392], [1.394, 8.318, 10.392], [5.112, 0.268, 10.392], [9.295, 4.293, 10.392], [6.971, 6.708, 10.392], [4.648, 9.123, 10.392], [8.366, 1.073, 10.392], [1.394, 1.342, 8.703], [4.648, 2.147, 8.703], [2.324, 4.562, 8.703], [0.0, 6.976, 8.703], [-2.324, 9.391, 8.703], [7.901, 2.952, 8.703], [5.577, 5.366, 8.703], [3.253, 7.781, 8.703], [0.93, 10.196, 8.703], [-0.93, 3.756, 8.703], [-3.253, 6.171, 8.703], [6.506, 8.586, 8.703], [10.224, 0.537, 8.703], [-0.465, 1.878, 7.0], [2.788, 2.683, 7.0], [0.465, 5.098, 7.0], [-1.859, 7.513, 7.0], [-4.183, 9.928, 7.0], [6.042, 3.488, 7.0], [3.718, 5.903, 7.0], [1.394, 8.318, 7.0], [5.112, 0.268, 7.0], [9.295, 4.293, 7.0], [6.971, 6.708, 7.0], [4.648, 9.123, 7.0], [8.366, 1.073, 7.0]]}, "structure_after_dft": {"cell_A": [[12.083, 0.0, 0.0], [-6.042, 10.465, 0.0], [0.0, 0.0, 34.123]], "symbols": ["Se", "In", "Se", "In", "Se", "Se", "In", "Se", "In", "Se", "Se", "In", "Se", "In", "Se", "Se", "In", "Se", "In", "Se", "Se", "In", "Se", "In", "Se", "Se", "In", "Se", "In", "Se", "Se", "In", "Se", "In", "Se", "Se", "In", "Se", "In", "Se", "Se", "In", "Se", "In", "Se", "Se", "Se", "Se", "Se", "Se", "Se", "Se", "Se", "Se", "Se", "Se", "Se", "Se", "Ta", "Ta", "Ta", "Ta", "Ta", "Ta", "Ta", "Ta", "Ta", "Ta", "Ta", "Ta", "Ta", "Se", "Se", "Se", "Se", "Se", "Se", "Se", "Se", "Se", "Se", "Se", "Se", "Se", "Se", "Se", "Se", "Se", "Se", "Se", "Se", "Se", "Se", "Se", "Se", "Se", "Se", "Ta", "Ta", "Ta", "Ta", "Ta", "Ta", "Ta", "Ta", "Ta", "Ta", "Ta", "Ta", "Ta", "Se", "Se", "Se", "Se", "Se", "Se", "Se", "Se", "Se", "Se", "Se", "Se", "Se"], "positions_A": [[-0.407, 1.31, 20.325], [-0.416, 3.63, 21.569], [-0.408, 3.628, 24.08], [1.608, 2.461, 25.767], [-0.41, 1.302, 27.078], [-2.444, 4.78, 20.336], [-2.445, 7.104, 21.583], [-2.429, 7.109, 24.093], [-0.409, 5.948, 25.77], [-2.422, 4.782, 27.08], [-4.458, 8.286, 20.36], [-4.438, 10.62, 21.578], [-4.436, 10.606, 24.088], [-2.422, 9.438, 25.769], [-4.437, 8.28, 27.085], [3.632, 1.312, 20.354], [3.622, 3.635, 21.586], [3.621, 3.63, 24.096], [5.638, 2.462, 25.768], [3.623, 1.299, 27.082], [1.607, 4.787, 20.337], [1.605, 7.105, 21.586], [1.608, 7.108, 24.095], [3.621, 5.949, 25.783], [1.603, 4.783, 27.087], [-0.42, 8.253, 20.357], [-0.4, 10.59, 21.575], [-0.405, 10.598, 24.086], [1.605, 9.436, 25.766], [-0.41, 8.274, 27.082], [7.658, 1.282, 20.329], [7.636, 3.608, 21.573], [7.643, 3.622, 24.084], [9.662, 2.461, 25.755], [7.653, 1.297, 27.077], [5.632, 4.79, 20.336], [5.62, 7.108, 21.589], [5.629, 7.109, 24.099], [7.648, 5.952, 25.775], [5.638, 4.784, 27.09], [3.615, 8.263, 20.334], [3.63, 10.593, 21.568], [3.624, 10.596, 24.079], [5.632, 9.44, 25.769], [3.618, 8.279, 27.088], [0.017, -0.017, 16.9], [3.246, 0.758, 16.856], [0.912, 3.218, 17.013], [-1.376, 5.638, 16.998], [-3.689, 8.012, 16.905], [6.47, 1.639, 16.903], [4.138, 4.038, 16.978], [1.858, 6.45, 16.948], [-0.423, 8.868, 16.848], [9.775, 2.437, 17.024], [7.445, 4.83, 16.942], [5.128, 7.233, 16.943], [2.822, 9.668, 16.941], [1.359, 1.45, 15.236], [4.576, 2.242, 15.232], [2.239, 4.513, 15.258], [-0.016, 6.879, 15.228], [-2.318, 9.32, 15.189], [7.992, 2.932, 15.26], [5.6, 5.312, 15.264], [3.248, 7.75, 15.262], [1.023, 10.27, 15.225], [-0.92, 3.791, 15.26], [-3.165, 6.099, 15.235], [6.522, 8.571, 15.239], [10.199, 0.664, 15.259], [0.004, -0.007, 13.592], [3.242, 0.791, 13.569], [0.907, 3.236, 13.498], [-1.382, 5.613, 13.488], [-3.719, 7.998, 13.529], [6.488, 1.65, 13.575], [4.143, 4.06, 13.534], [1.877, 6.443, 13.561], [-0.404, 8.855, 13.565], [9.776, 2.437, 13.508], [7.429, 4.819, 13.575], [5.116, 7.225, 13.579], [2.846, 9.657, 13.565], [-0.465, 1.878, 10.432], [2.788, 2.683, 10.432], [0.465, 5.098, 10.432], [-1.859, 7.513, 10.432], [-4.183, 9.928, 10.432], [6.042, 3.488, 10.432], [3.718, 5.903, 10.432], [1.394, 8.318, 10.432], [5.112, 0.268, 10.432], [9.295, 4.293, 10.432], [6.971, 6.708, 10.432], [4.648, 9.123, 10.432], [8.366, 1.073, 10.432], [1.394, 1.342, 8.744], [4.648, 2.147, 8.744], [2.324, 4.562, 8.744], [0.0, 6.976, 8.744], [-2.324, 9.391, 8.744], [7.901, 2.952, 8.744], [5.577, 5.366, 8.744], [3.253, 7.781, 8.744], [0.93, 10.196, 8.744], [-0.93, 3.756, 8.744], [-3.253, 6.171, 8.744], [6.506, 8.586, 8.744], [10.224, 0.537, 8.744], [-0.465, 1.878, 7.046], [2.788, 2.683, 7.046], [0.465, 5.098, 7.046], [-1.859, 7.513, 7.046], [-4.183, 9.928, 7.046], [6.042, 3.488, 7.046], [3.718, 5.903, 7.046], [1.394, 8.318, 7.046], [5.112, 0.268, 7.046], [9.295, 4.293, 7.046], [6.971, 6.708, 7.046], [4.648, 9.123, 7.046], [8.366, 1.073, 7.046]]}}], "notes_on_the_results": {"notes": ["in the first cell, the contact's top layer has distorted, by up to 0.10 Å, as in a charge density wave that fits this cell or by the sheet's pull, while the slab's bottom was held flat, so the barriers and the step in the vacuum level include any change that this makes in the contact", "in the second cell, the contact's top layer has distorted, by up to 0.13 Å, as in a charge density wave that fits this cell or by the sheet's pull, while the slab's bottom was held flat, so the barriers and the step in the vacuum level include any change that this makes in the contact", "the sheet is polar, so its ionisation energy and affinity are those of the side that faces the contact; on the free sheet's far side the vacuum level differs from that side's by +1.36 eV, in r²SCAN", "in the slab's own method the sheet's valence edge lies at −0.10 eV from the Fermi level, so with 0.1 eV of smearing holes enter that band and hold the Fermi level there; the hole barrier uses HSE06's edge with its spin–orbit shift, which lies at −0.15 eV from that one"]}, "run_times": ["starting structure from the learned potential PET-MAD, 2 runs (39 to 123 atoms): 40 to 52 s each on 16 vCPUs (AMD EPYC, Intel Xeon).", "r²SCAN+rVV10 relaxation in our DFT code (39 atoms): 465 s on 16 vCPUs (AMD EPYC).", "r²SCAN+rVV10 single point in our DFT code (39 atoms): 252 s on 16 vCPUs (AMD EPYC).", "r²SCAN+rVV10 single points on the whole and its two parts in our DFT code (39 atoms): 142 s on 16 vCPUs (AMD EPYC).", "r²SCAN+rVV10 relaxation in our DFT code (123 atoms): 3,285 s on 60 vCPUs (AMD EPYC).", "r²SCAN+rVV10 single point in our DFT code (123 atoms): 367 s on 60 vCPUs (AMD EPYC).", "r²SCAN+rVV10 single points on the whole and its two parts in our DFT code (123 atoms): 362 s on 60 vCPUs (AMD EPYC)."]}